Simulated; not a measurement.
{"material": "amorphous Sn₇₁Mg₂₉ oxide", "nominal_atomic_percent": {"Mg": 10.7, "O": 63.1, "Sn": 26.2}, "how_its_cells_were_made": "The learned potential PET-MAD-S 1.6 cooled 6 melts of about 99 atoms (starting temperature 3300 to 3800 K) at 73 to 240 K/ps, with its pressure corrected to DFT's, to 45% of their starting temperature, and then to 300 K in a few ps. VASP, in r²SCAN+rVV10 without spin, then relaxed each glass's atoms and volume at 0 K. Springs kept the hot anions from pairing. So fast a quench leaves more disorder than a real glass has, and the composition may really crystallise or unmix.", "cell": "Number 1 of 6. One cell's values scatter about the glass's.", "atoms_in_the_cell": {"Mg": 11, "O": 63, "Sn": 26}, "structure": {"method": "A learned potential's quench, last relaxed in r²SCAN+rVV10 by our DFT code.", "cubic_cell_side_angstrom": 10.736, "positions_angstrom": {"Mg": [[2.77, 9.07, 5.08], [3.89, 3.86, 1.89], [0.89, 5.3, 7.7], [0.25, 1.63, 4.91], [4.56, 1.15, 10.48], [8.97, 6.4, 6.99], [8.25, 7.74, 3.68], [4.48, 8.91, 0.62], [3.37, 6.48, 6.68], [6.14, 10.07, 2.78], [10.59, 10.42, 10.08]], "O": [[0.41, 6.83, 0.54], [4.26, 8.08, 9.58], [6.71, 8.23, 10.65], [6.15, 1.25, 3.61], [3.07, 4.54, 0.16], [3.58, 1.62, 6.62], [8.01, 10.08, 2.03], [3.11, 2.59, 9.01], [6.72, 6.78, 4.45], [1.73, 6.14, 5.43], [2.34, 4.21, 6.75], [9.17, 1.72, 2.85], [6.57, 1.44, 10.1], [8.01, 6.33, 8.78], [0.76, 1.71, 6.84], [8.45, 4.35, 0.85], [0.3, 3.57, 1.11], [10.62, 5.56, 3.2], [8.82, 9.47, 9.7], [4.15, 7.46, 4.93], [2.93, 8.52, 7.09], [2.31, 6.35, 8.57], [5.42, 5.28, 2.57], [3.22, 2.07, 1.08], [0.96, 0.53, 3.46], [1.03, 1.3, 9.87], [8.29, 6.73, 1.96], [0.41, 3.83, 8.99], [2.04, 7.96, 3.24], [2.87, 5.09, 3.04], [4.56, 4.25, 5.43], [7.11, 9.35, 4.32], [7.81, 3.85, 3.96], [10.65, 7.07, 7.72], [5.76, 5.5, 10.41], [3.4, 2.38, 3.84], [6.44, 10.13, 8.53], [1.46, 9.0, 10.04], [8.2, 3.24, 8.56], [3.8, 10.44, 3.92], [0.14, 9.94, 1.23], [5.39, 8.01, 2.25], [7.19, 5.08, 6.51], [3.27, 7.15, 0.99], [0.68, 3.42, 4.39], [6.57, 1.57, 6.14], [0.58, 10.09, 8.0], [9.29, 2.6, 5.6], [8.43, 8.55, 6.9], [5.74, 3.04, 8.26], [4.63, 5.37, 8.06], [9.37, 0.16, 4.86], [0.68, 8.99, 5.59], [2.91, 9.88, 1.4], [5.87, 7.77, 7.41], [9.34, 6.53, 5.07], [5.51, 10.54, 0.94], [10.05, 4.65, 6.75], [8.99, 0.85, 7.65], [10.0, 8.45, 3.29], [3.65, 0.05, 8.99], [4.89, 9.97, 6.12], [9.13, 1.02, 10.72]], "Sn": [[2.45, 4.17, 4.73], [9.84, 9.92, 6.61], [7.88, 1.7, 4.53], [9.71, 4.49, 4.75], [4.75, 1.07, 5.09], [1.7, 3.14, 10.41], [1.36, 8.16, 8.33], [6.51, 6.59, 1.19], [6.71, 4.84, 8.46], [3.83, 6.84, 2.97], [1.48, 8.42, 1.2], [2.7, 0.75, 2.55], [9.95, 2.81, 7.65], [0.42, 7.29, 4.44], [4.02, 3.47, 7.43], [9.92, 5.63, 1.37], [3.79, 6.14, 9.91], [9.86, 10.38, 2.83], [9.28, 2.6, 1.03], [5.98, 8.32, 5.49], [2.07, 0.97, 8.17], [7.52, 8.29, 8.75], [4.59, 9.31, 8.06], [7.1, 1.47, 8.17], [7.43, 10.44, 0.14], [6.3, 4.92, 4.7]]}}, "density": {"method": "The volume that VASP's r²SCAN+rVV10 gave after the learned potential's quench.", "known_error": "It was 4% from the measured density (root mean square) in 45 oxide glasses and dense films.", "g_per_cm3": 5.85}, "thermal_conductivity": {"method": "Calculated by the harmonic theory of Allen and Feldman, in r²SCAN+rVV10 without spin, by our plane-wave PAW DFT code. That relaxed the cell's atoms again at its volume, to 0.003 eV/Å, and found its force constants by perturbation theory, at 500 eV and Γ. They were interpolated to 4×4×4 wavevectors, with the long-ranged forces of the Born charges. A mode's diffusivity sums its couplings to the others by the heat flux, and we gave that sum's delta function a Gaussian's standard deviation of 1.2 meV, which is four spacings of the lower half of the modes. The modes have Bose–Einstein statistics, and the structure is frozen at every temperature. Anharmonicity, the long free paths of sound waves, any electrons' heat and a film's interfaces are left out.", "known_error": "It usually reads low, and it failed its check on films. For about 55 bulk oxide glasses at room temperature, it gave a median 0.8 of the measured value, and 0.65 to 1.1 for eight in ten. About a quarter of those were measured as diffusivities, which we multiplied by our own heat capacities. For 19 oxide and nitride films the median was 0.8 too, but that range was 0.5 to 1.6, and it predicted the changes between one laboratory's films no better than assuming none. In–Zn and In–Ga–Zn oxides read 0.45 to 0.75, and no oxide of Hf or Zr could be checked. Other temperatures are nearly unchecked, and the cold values can be much lower still, as Si₃N₄'s was at 100 K.", "at_300_k_w_per_m_k": 0.847, "along_x_y_and_z_at_300_k_w_per_m_k": [0.897, 0.849, 0.797], "by_temperature_w_per_m_k": {"100 K": 0.431, "150 K": 0.596, "200 K": 0.712, "250 K": 0.792, "300 K": 0.847, "400 K": 0.915, "500 K": 0.952, "600 K": 0.974}}, "dielectric_response": {"method": "Perturbation theory in r²SCAN+rVV10 by our DFT code, on a shifted 2×2×2 mesh, with the ions' part from the harmonic modes at Γ. One soft mode can dominate that part in a cell.", "known_error": "These weren't themselves checked against measurements. In 356 oxide cells both constants were a median 2% above those of a method in VASP, whose static constant erred by about 25% against measured oxides. That one was 1.6 to 1.8 times too high for five of nine films with much La or Zr, and only 0.4 to 0.6 of the four highest measured constants, those of Nb₂O₅, SrTa₂O₆, LaLuO₃ and a bismuth borate.", "electronic_dielectric_constant": 4.02, "static_dielectric_constant": 13.6, "mean_born_charges_e": {"Mg": 2.14, "O": -2.03, "Sn": 4.01}}, "notes_on_the_results": {"remarks": ["1 of the 6 melts showed Bragg peaks at first, and ended amorphous only when cooled again, faster."]}, "run_times": ["r²SCAN+rVV10 relaxation, perturbation theory with a field and Allen–Feldman sums in our DFT code (100 atoms): 664 s on 16 vCPUs (AMD EPYC)."]}